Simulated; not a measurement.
{"formula": "KCu2H3P2O8F2", "space_group": "C2/m", "property": "magnetic ground state among collinear orders", "method": {"name": "r²SCAN", "program": "dft", "known_error": "On insulators without a U in our tests, it told rightly whether a magnet has a net moment or is an antiferromagnet in 124 of 135, missed measured ordered moments by 0.4 μB on average, and gave an order to 9 of 22 that really have none."}, "notes": ["The moments are spins alone, and a site's is that within a sphere whose radius is about 0.4 of its atom's shortest bond.", "A label such as O3 counts that element's sites, in the structure's order."], "caution": "Some of these results are doubtful; see the notes after them.", "values": {"magnetic_order": "antiferromagnetic", "kind_of_order_is_decided_in_this_method": true, "net_moment_μB_per_formula_unit": 0.0, "site_moments_μB": {"Cu": [0.73, -0.73], "O3": [0.05, -0.05]}, "list_of_orders": [{"order": "the ground state's order (spins opposed in all of the Cu–Cu pairs at 3.18 Å, all at 4.54 Å and all at 6.94 Å)", "energy_meV_per_magnetic_atom": -0.7}, {"order": "spins opposed in all of the Cu–Cu pairs at 3.18 Å, all at 4.54 Å and none at 6.94 Å", "energy_meV_per_magnetic_atom": -0.7}, {"order": "parallel spins", "energy_meV_per_magnetic_atom": 0}, {"order": "spins opposed in none of the Cu–Cu pairs at 3.18 Å, none at 4.54 Å and all at 6.94 Å", "energy_meV_per_magnetic_atom": 0.0}]}, "structure": {"cell": {"a": 9.084, "b": 6.35, "c": 7.827, "beta": 118.35}, "sites": [["K", "2a", 0, 0, 0], ["Cu", "4f", 0.25, 0.25, 0.5], ["H", "2c", 0, 0, 0.5], ["H", "4i", 0.1974, 0, 0.7076], ["P", "4i", 0.4352, 0, 0.2389], ["O", "4i", 0.151, 0, 0.5678], ["O", "4i", 0.3133, 0, 0.3176], ["O", "8j", 0.0357, 0.2988, 0.2717], ["F", "4i", 0.3179, 0, 0.0075]], "relaxed_in": "r²SCAN", "starting_structure": "a calculated one from the Materials Project"}, "ground_state": {"method": "r²SCAN", "program": "dft", "energy_above_hull_meV_per_atom": 5}, "notes_on_the_results": {"notes": ["By their coarse meshes of k-points, the list's energies can be several meV off.", "The lowest orders that were compared lie within 1 meV per magnetic atom of each other, so in this method the crystal would order only below about 10 K, if at all, unless other pairs of spins couple more strongly.", "Spins are opposed in all of the Cu–Cu pairs at 3.18 Å and in all at 4.54 Å. The spins form alternating (110) layers, 2.5 Å apart.", "This is the lowest state found from 11 collinear starts. The list's distances and energies, per Cu, are from rougher runs with fewer k-points, on the structure relaxed from parallel spins. With the full k-points, and relaxed only where that promised a gain, this state lies 0.7 meV per Cu below parallel spins. The list leaves out further states, from +0.2 up.", "Without a U, the gap in r²SCAN of a compound with moments on an open d shell can be several times too narrow."]}}